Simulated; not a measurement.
{"formula": "HfMo3Fe8", "space_group": "P3m1", "property": "electric field gradients and quadrupole couplings", "method": {"name": "r²SCAN", "program": "dft", "known_error": "In our tests on 74 crystals, none a known magnet or with a U, 83 quadrupole couplings lay typically 10% from the measured ones, but small ones can be far off, and in four salts with nearly degenerate d orbitals Fe's Mössbauer splittings were mostly 1.6 to 3 times too large."}, "notes": ["The gradients are for atoms at rest. Vzz is the tensor's principal value of largest size. A coupling is the size of eQVzz/h, for the isotope's tabulated quadrupole moment Q (Stone, IAEA, INDC(NDS)-0833, 2021). A site's number counts its element's sites in the structure's order.", "Spin–orbit coupling is left out, which can move the gradients at and beside Hf. In our tests it moved some heavy elements' by next to nothing, and Bi's in Bi₂Se₃ by over half.", "The gradients are those of the magnetic state, whose order, uneven filling of the orbitals or slight distortion can give a site a gradient or an asymmetry that the structure's symmetry forbids. Where it makes a site's atoms differ, the largest is given. An NQR line leaves out the hyperfine field of that order, which would split it.", "The remaining notes are on the crystal's structure and ground state.", "r²SCAN puts the magnetic metals Cr, Fe and Co too low in energy beside many of their compounds, so one that has been made can seem unstable, most of all where that element is among its competing phases.", "r²SCAN can give a metal moments that are too large, or that the real one lacks, and can choose the wrong order."], "values": {"sites": {"Hf": {"Vzz_1e21_V_per_m2": 1.44, "asymmetry": 0.0, "Vzz_axis": "along c (towards a neighbouring Mo)", "isotope": "177Hf", "quadrupole_coupling_size_MHz": 117, "highest_NQR_line_MHz": 25.2}, "Mo1": {"Vzz_1e21_V_per_m2": 0.11, "asymmetry": 0.0, "isotope": "95Mo", "quadrupole_coupling_size_MHz": 0.058, "highest_NQR_line_MHz": 0.017}, "Mo2": {"Vzz_1e21_V_per_m2": -1.56, "asymmetry": 0.0, "isotope": "95Mo", "quadrupole_coupling_size_MHz": 0.83, "highest_NQR_line_MHz": 0.249}, "Mo3": {"Vzz_1e21_V_per_m2": -0.37, "asymmetry": 0.0, "isotope": "95Mo", "quadrupole_coupling_size_MHz": 0.197, "highest_NQR_line_MHz": 0.059}, "Fe1": {"Vzz_1e21_V_per_m2": -5.21, "asymmetry": 0.0}, "Fe2": {"Vzz_1e21_V_per_m2": -5.2, "asymmetry": 0.0}, "Fe3": {"Vzz_1e21_V_per_m2": -4.17, "asymmetry": 0.35}, "Fe4": {"Vzz_1e21_V_per_m2": -3.94, "asymmetry": 0.04}}}, "structure": {"cell": {"a": 4.851, "c": 7.912}, "sites": [["Hf", "1a", 0, 0, 0], ["Mo", "1a", 0, 0, 0.3883], ["Mo", "1b", "1/3", "2/3", 0.4979], ["Mo", "1b", "1/3", "2/3", 0.8686], ["Fe", "1c", "2/3", "1/3", 0.4374], ["Fe", "1c", "2/3", "1/3", 0.9363], ["Fe", "3d", 0.4976, 0.5024, 0.1911], ["Fe", "3d", 0.8353, 0.1647, 0.6854]], "relaxed_in": "r²SCAN", "starting_structure": "a calculated one from the Alexandria database"}, "ground_state": {"method": "r²SCAN", "program": "dft", "energy_above_hull_meV_per_atom": 126, "magnetic_order": "ferromagnetic"}, "notes_on_the_results": {"notes": ["At Mo1, Mo2, Mo3, Fe1, Fe2, Fe3 and Fe4, a coarser mesh of k-points may change the gradient by up to a quarter, or by 0.04 × 10²¹ V/m² where it is small."]}, "run_times": {"this_property": ["r²SCAN single point with electric field gradients, 2 runs (12 atoms, spin-polarised): 56 s (700 k-points) and 1.8 min (1,352 k-points) on 16 vCPUs (AMD EPYC)."]}}